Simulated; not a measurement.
{"material": "amorphous Hf₄₀Ti₃₈Al₂₂ oxide", "family": "amorphous high-κ oxides", "design": {"base": "Hf", "second": "Al", "second_percent": 22, "third": "Ti", "third_percent": 38, "fourth": null, "fourth_percent": 0, "nitrogen": 0}, "nominal_atomic_percent": {"Al": 7.61, "Hf": 13.84, "O": 65.4, "Ti": 13.15}, "method": "One cell of this glass, which learned potentials quenched from the melt and DFT then relaxed. One cell's values scatter about the glass's. Springs kept the hot anions from pairing. So fast a quench leaves more disorder than a real glass has, and the composition may really crystallise or unmix. VASP then calculated the cells in r²SCAN+rVV10 at one k-point, without spin. A cell counts as relaxed if no force is over 0.15 eV/Å. A learned potential proposes how the ions follow a strain or a field, and directions in which it slides are pinned. That can leave one cell's modulus a fifth too high. The moduli are Voigt's averages, an upper bound. Neighbours are counted within 1.32 times the cation's usual distance to its three nearest anions, and their means are over the cations. The mean bond length averages each kind of bond's median. The formation energy is from the elements' crystals and molecules, whose runs had their own cutoff and k-meshes, with no correction. The electrons' responses are plain r²SCAN's. The spectrum is of independent electrons on a finer mesh, with the empty bands raised by HSE06's shift. Tauc's line is fitted where α is 30,000 to 200,000 per cm, and no gap is given where it ends well below the cells' lowest transitions. The index is at 633 nm, from ε∞ in a finite field, with that spectrum's dispersion.", "check_against_measurements": {"summary": "Against measurements on dense films and bulk glasses of oxides and oxynitrides, this method's mean error, and its root-mean-square error in a change, were: density 1% low and 5% (45 cases); Young's modulus 18% low and 21% (29 cases); index 1% high and 3% (34 cases); dielectric constant κ 3% low and 37% (76 cases); Tauc gap 13% low and 23% (31 cases, and 1 with no value). Over amorphous materials of all sorts, they were 1% high and 2% for 50 bond lengths, and 1% high and 13% for 53 coordination numbers. No formation energy or thermal conductivity was compared.", "properties": {"density": {"bar": "met", "least_change_taken_as_resolved": "12%"}, "Young's modulus": {"bar": "missed, with an error in a change of 21% (23% among films), against a bar of 11% and 64% for predicting no change", "least_change_taken_as_resolved": "26%"}, "refractive index": {"bar": "missed, with an error in a change of 4.1% among films, against a bar of 3.5% and 19% for predicting no change", "least_change_taken_as_resolved": "7%"}, "dielectric constant κ": {"bar": "missed, with an error in a change of 37% (45% among films), against a bar of 15% and 90% for predicting no change", "least_change_taken_as_resolved": "57%"}, "Tauc gap": {"bar": "missed, with an error in a change of 23%, against a bar of 9% and 39% for predicting no change", "least_change_taken_as_resolved": "26%"}, "mean bond length": {"bar": "missed, with an error in a change of 2.7% among films, against a bar of 2% and 22% for predicting no change", "least_change_taken_as_resolved": "4%"}, "mean coordination number": {"bar": "missed, with an error in a change of 13% (15% among films), against a bar of 10% and 69% for predicting no change", "least_change_taken_as_resolved": "17%"}}}, "atoms_in_the_cell": {"Al": 6, "Hf": 14, "O": 63, "Ti": 13}, "density_g_per_cm3": 6.441, "youngs_modulus_gpa": 133.108, "mean_coordination": 5.758, "mean_bond_length_angstrom": 2.003, "formation_energy_ev_per_atom": -3.474, "bulk_modulus_gpa": 114.724, "shear_modulus_gpa": 50.936, "failures": [], "structure_from_the_learned_potential": {"cubic_cell_side_angstrom": 10.362, "positions_angstrom": {"Al": [[3.854, 3.933, 6.19], [1.478, 5.579, 1.718], [0.431, 4.018, 6.625], [6.737, 5.201, 5.043], [7.374, 0.986, 2.566], [5.305, 5.698, 7.749]], "Hf": [[4.51, 7.128, 0.56], [9.493, 3.017, 1.236], [10.133, 8.041, 2.959], [1.371, 6.669, 5.952], [1.868, 3.464, 3.816], [3.94, 10.009, 9.721], [1.6, 0.175, 4.884], [4.544, 1.815, 4.275], [6.415, 4.193, 1.873], [6.25, 1.151, 7.026], [4.075, 6.096, 4.077], [4.577, 8.891, 6.255], [0.147, 6.719, 9.021], [9.156, 9.775, 10.016]], "O": [[7.122, 5.466, 7.786], [0.456, 9.092, 6.137], [6.696, 9.838, 3.154], [5.137, 9.101, 0.981], [6.818, 2.741, 8.347], [9.064, 3.477, 7.03], [5.052, 2.57, 6.182], [10.106, 0.255, 8.131], [5.171, 5.344, 5.939], [8.26, 8.066, 0.128], [8.928, 5.553, 9.74], [10.239, 1.05, 5.471], [7.507, 3.179, 0.377], [8.145, 7.446, 2.794], [0.184, 6.864, 4.459], [7.534, 0.322, 8.785], [1.552, 5.303, 9.365], [0.524, 8.697, 9.58], [7.911, 1.2, 5.906], [4.719, 5.92, 9.378], [7.886, 0.711, 0.896], [5.483, 8.072, 4.468], [2.507, 2.865, 10.008], [8.422, 4.714, 1.981], [5.129, 1.289, 10.326], [0.037, 5.673, 7.181], [8.74, 2.021, 3.048], [2.224, 5.516, 3.351], [6.034, 2.197, 2.778], [4.767, 3.819, 0.695], [0.081, 3.6, 4.869], [9.0, 7.899, 7.964], [2.762, 9.751, 6.415], [7.416, 9.065, 6.254], [9.744, 3.068, 9.519], [3.96, 4.336, 7.889], [7.666, 6.669, 5.386], [3.376, 8.187, 9.683], [3.303, 2.506, 2.587], [3.278, 7.289, 5.497], [0.223, 1.259, 0.479], [3.904, 3.944, 4.365], [7.544, 3.705, 4.856], [5.606, 7.503, 7.42], [9.025, 9.296, 4.372], [6.427, 6.112, 0.951], [3.027, 5.76, 0.897], [4.036, 7.459, 2.563], [4.995, 10.147, 7.949], [2.237, 0.409, 8.786], [3.792, 10.349, 3.516], [1.062, 1.473, 3.128], [0.172, 6.719, 1.38], [5.931, 5.379, 3.461], [1.234, 2.761, 7.559], [2.63, 1.945, 5.109], [0.801, 3.937, 1.913], [5.339, 0.25, 5.427], [1.65, 7.554, 7.745], [9.98, 9.549, 1.559], [2.108, 4.678, 5.92], [2.838, 0.45, 0.948], [1.405, 9.267, 3.294]], "Ti": [[7.456, 8.355, 4.271], [3.2, 4.679, 9.599], [8.882, 2.546, 4.923], [7.527, 7.327, 7.147], [8.238, 6.451, 0.964], [9.189, 10.052, 6.26], [1.292, 9.383, 7.913], [3.743, 2.291, 0.897], [1.187, 0.258, 1.83], [8.264, 3.994, 8.514], [0.967, 1.908, 9.028], [6.873, 1.6, 9.922], [4.912, 9.136, 2.855]]}}, "structure_relaxed_by_dft": {"cubic_cell_side_angstrom": 10.342, "positions_angstrom": {"Al": [[3.819, 3.916, 6.186], [1.471, 5.561, 1.708], [0.443, 4.047, 6.603], [6.714, 5.172, 5.062], [7.362, 0.976, 2.574], [5.291, 5.671, 7.738]], "Hf": [[4.496, 7.112, 0.561], [9.469, 2.988, 1.244], [10.103, 8.012, 2.922], [1.333, 6.728, 5.948], [1.865, 3.465, 3.798], [3.947, 9.997, 9.702], [1.635, 0.162, 4.853], [4.536, 1.818, 4.285], [6.399, 4.186, 1.895], [6.245, 1.144, 7.023], [4.061, 6.087, 4.093], [4.582, 8.875, 6.245], [0.133, 6.743, 9.032], [9.131, 9.768, 9.974]], "O": [[7.107, 5.444, 7.739], [0.499, 9.037, 6.102], [6.682, 9.811, 3.162], [5.122, 9.102, 0.986], [6.832, 2.741, 8.334], [9.066, 3.458, 6.986], [5.042, 2.565, 6.187], [10.114, 0.278, 8.107], [5.141, 5.337, 5.936], [8.277, 8.034, 0.103], [8.892, 5.539, 9.688], [10.232, 1.011, 5.447], [7.492, 3.17, 0.404], [8.113, 7.42, 2.773], [0.177, 6.824, 4.408], [7.529, 0.33, 8.765], [1.521, 5.302, 9.327], [0.534, 8.715, 9.588], [7.921, 1.171, 5.919], [4.713, 5.896, 9.366], [7.873, 0.71, 0.9], [5.468, 8.046, 4.462], [2.481, 2.876, 10.009], [8.412, 4.714, 1.973], [5.116, 1.305, 10.297], [0.007, 5.697, 7.164], [8.732, 2.007, 3.051], [2.241, 5.502, 3.318], [6.025, 2.182, 2.788], [4.76, 3.816, 0.718], [0.092, 3.583, 4.86], [8.999, 7.975, 7.924], [2.779, 9.757, 6.409], [7.38, 9.038, 6.228], [9.714, 3.061, 9.494], [3.946, 4.315, 7.882], [7.642, 6.65, 5.379], [3.391, 8.174, 9.637], [3.302, 2.491, 2.595], [3.258, 7.295, 5.501], [0.215, 1.257, 0.461], [3.901, 3.93, 4.362], [7.514, 3.672, 4.852], [5.606, 7.479, 7.41], [9.019, 9.24, 4.37], [6.401, 6.096, 0.96], [3.009, 5.763, 0.876], [4.038, 7.448, 2.564], [5.01, 10.108, 7.942], [2.256, 0.418, 8.773], [3.749, 10.32, 3.551], [1.071, 1.458, 3.116], [0.173, 6.701, 1.331], [5.918, 5.371, 3.474], [1.234, 2.787, 7.55], [2.618, 1.957, 5.11], [0.794, 3.922, 1.904], [5.348, 0.252, 5.42], [1.638, 7.554, 7.768], [9.932, 9.549, 1.562], [2.099, 4.714, 5.906], [2.837, 0.444, 0.955], [1.395, 9.228, 3.269]], "Ti": [[7.427, 8.307, 4.256], [3.168, 4.675, 9.567], [8.881, 2.535, 4.947], [7.518, 7.315, 7.145], [8.21, 6.419, 0.948], [9.179, 9.984, 6.215], [1.306, 9.381, 7.908], [3.727, 2.297, 0.901], [1.176, 0.244, 1.82], [8.271, 3.983, 8.481], [0.95, 1.898, 8.999], [6.866, 1.606, 9.915], [4.887, 9.124, 2.852]]}}, "run_times": ["melt and quench on the learned potential PET-MAD-S 1.6 (with VASP's single points, to correct its pressure), 6 runs (96 to 104 atoms): 5,300 to 8,952 s each on 4 vCPUs (AMD EPYC).", "r²SCAN+rVV10 relaxation in VASP, 6 runs (96 to 104 atoms): 266 to 1,797 s each on 16 vCPUs (AMD EPYC, Intel Xeon).", "r²SCAN response to a field in VASP, 4 runs (101 to 104 atoms): 833 to 1,946 s each on 16 vCPUs (AMD EPYC, Intel Xeon).", "r²SCAN+rVV10 force constants in VASP, 4 runs (101 to 104 atoms): 355 to 1,675 s each on 16 vCPUs (AMD EPYC).", "r²SCAN+rVV10 elastic constants in VASP, 6 runs (96 to 104 atoms): 1,195 to 2,532 s each on 16 vCPUs (AMD EPYC).", "HSE06 levels in VASP, 4 runs (101 to 104 atoms): 175 to 386 s each on 16 vCPUs (AMD EPYC, Intel Xeon).", "r²SCAN optical spectrum in VASP, 4 runs (101 to 104 atoms): 768 to 999 s each on 16 vCPUs (AMD EPYC, Intel Xeon)."]}